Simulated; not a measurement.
{"formula": "TaIrSi", "space_group": "Pnma", "property": "relaxed structure and formation energy", "method": {"name": "r²SCAN", "program": "dft", "known_error": "On alloys and other crystals with few anions or none in our tests, it missed measured formation enthalpies by 0.05 eV per atom and volumes by 1.5% on average."}, "notes": ["A learned potential took the relaxation's first steps, and DFT finished it. No distortion of lower symmetry was looked for, except any that an order of spins or orbitals brings, so the crystal may be unstable against one.", "The values with spin–orbit coupling rest on a further run, with no atom moved. All the others leave it out.", "The hull is built from a list of measured and predicted phases of these elements, in the same method. Most of those were relaxed by a learned potential and then loosely by DFT, which in a few left the potential's cell as it was.", "In our tests the cohesive energies of 22 transition metals missed by 0.4 eV per atom on average, and a compound carries its elements' errors in proportion.", "The states at the Fermi level are averaged over about 0.1 eV.", "The formation energy is relative to bcc Ta, fcc Ir and diamond Si.", "Our list of phases has no other structure of this formula, so none was compared."], "values": {"formation_energy_eV_per_atom": -0.88, "energy_above_hull_meV_per_atom": 0, "cohesive_energy_eV_per_atom": 7.46, "band_gap_eV": 0.0, "states_at_fermi_level_per_eV_per_atom": 0.17, "unenhanced_sommerfeld_coefficient_mJ_per_K2_per_mol_of_atoms": 0.4, "density_g_per_cm3": 15.14, "volume_Å3_per_atom": 14.67, "magnetic_order": "none", "formation_energy_with_spin_orbit_eV_per_atom": -0.871, "band_gap_with_spin_orbit_eV": 0.0, "states_at_fermi_level_with_spin_orbit_per_eV_per_atom": 0.18, "dimensions_of_bonding": 3, "is_polar": false, "nearest_neighbours_Å": {"Ir–Si": 2.39, "Ta–Si": 2.66}, "neighbours": {"Ta": "5 Si (1 at 2.66, 2 at 2.68 and 2 at 2.75 Å), 6 Ir at 2.90 to 2.98 Å and 4 Ta (2 at 3.14 and 2 at 3.40 Å)", "Ir": "4 Si (1 at 2.39, 2 at 2.40 and 1 at 2.45 Å), 2 Ir at 2.81 Å and 6 Ta at 2.90 to 2.98 Å [distorted cuboctahedron]", "Si": "4 Ir (1 at 2.39, 2 at 2.40 and 1 at 2.45 Å) and 5 Ta (1 at 2.66, 2 at 2.68 and 2 at 2.75 Å)"}, "shortest_distances_of_other_pairs_Å": {"Si–Si": 3.69}, "lowest_mixture_of_other_formulas": [{"formula": "Ta5Si3", "space_group": "I4/mcm", "share_of_atoms": 0.444, "formation_energy_eV_per_atom": -0.669, "structure_is_from": "the Materials Project"}, {"formula": "IrSi", "space_group": "Pnma", "share_of_atoms": 0.333, "formation_energy_eV_per_atom": -0.731, "structure_is_from": "the Materials Project"}, {"formula": "TaIr3", "space_group": "Pm-3m", "share_of_atoms": 0.222, "formation_energy_eV_per_atom": -0.751, "structure_is_from": "the Materials Project"}], "energy_above_that_mixture_meV_per_atom": -172}, "measured": ["Measured at an unlisted temperature: a = 6.381 Å, b = 3.787 Å and c = 7.268 Å (Zeitschrift für Naturforschung B 56, 463, 2001; COD 7222613). The relaxed volume is 0.2% larger. In the measured cell, the relaxed fractional coordinates put every atom within 0.02 Å of its measured place.", "Measured: volume 14.64 Å³/atom (diffraction)."], "structure": {"cell": {"a": 6.401, "b": 3.78, "c": 7.276}, "sites": [["Ta", "4c", 0.024, 0.25, 0.1715], ["Ir", "4c", 0.145, 0.25, 0.5654], ["Si", "4c", 0.2685, 0.25, 0.8758]], "relaxed_in": "r²SCAN", "before_relaxation": {"source": "a measured one from the Crystallography Open Database", "space_group": "Pnma", "cell": {"a": 6.381, "b": 3.787, "c": 7.268}, "sites": [["Ta", "4c", 0.0238, 0.25, 0.1721], ["Ir", "4c", 0.1454, 0.25, 0.5644], ["Si", "4c", 0.2673, 0.25, 0.8772]]}}, "notes_on_the_results": {"notes": ["The relaxed crystal is itself among the listed phases, one from the Materials Project, and the Materials Project or the COD lists a sample in its space group.", "No lower state came from starting with parallel spins.", "It has no gap, as the valence and conduction bands overlap, by at least 0.54 eV.", "With spin–orbit coupling it has no gap, as the valence and conduction bands overlap by at least 0.42 eV. Without it there is none, as they overlap by at least 0.54 eV. The two overlaps come from different k-points, so a change in them needn't all be the coupling's."]}, "run_times": {"relaxation_and_ground_state": ["r²SCAN single point, 5 runs (12 atoms): from 10 s (200 k-points, light settings) to 40 s (200 k-points, spin-polarised, light settings) on 4 vCPUs (AMD EPYC), summing to 1.7 min.", "r²SCAN relaxation (12 atoms, 224 k-points, 6 steps): 36 s on 16 vCPUs (Intel Xeon).", "r²SCAN single point with band energies, 2 runs (12 atoms, 270 k-points): 14 s (bands at 246 k-points) and 32 s (bands at 693 k-points) on 16 vCPUs (AMD EPYC).", "r²SCAN single point with band energies, 2 runs (12 atoms, 270 k-points): 8 s (bands at 10 k-points) and 12 s (bands at 27 k-points) on 4 vCPUs (AMD EPYC).", "r²SCAN single point with density of states (12 atoms, 108 k-points, 864-point k-mesh for the density of states): 10 s on 16 vCPUs (AMD EPYC).", "r²SCAN+SOC single point with density of states (12 atoms, 108 k-points, 864-point k-mesh for the density of states): 1.9 min on 16 vCPUs (AMD EPYC).", "r²SCAN+SOC single point with band energies (12 atoms, 108 k-points, bands at 16 k-points): 46 s on 16 vCPUs (AMD EPYC).", "Together these used 75 vCPU-minutes."]}}